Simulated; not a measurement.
{"subject": "Diffusion of one Al adatom on Co(0001) under 3% of biaxial compression", "series": ["Adatoms on Co(0001) under 3% of biaxial compression, in which the adatom changes", "Al adatoms on Co(0001), under strain, in which the biaxial strain changes"], "substrate": "The cell has Co₆₄ and one adatom, in 9.76 × 9.76 Å at 60°, and is 22.0 Å high. It was cut from the hcp crystal (a = 2.516 Å in RPBE, and r²SCAN+rVV10's c/a of 1.626), with close-packed rows along x, and its lowest 32 atoms are held. In RPBE the slab's moments of over 0.3 μB are all parallel. The clean slab was relaxed in each semilocal method, also from one random shake, which found nothing lower by over 0.02 eV. No other reconstruction was tried, whatever the real face does.", "method": {"RPBE": "Plane-wave PAW in the DFT code, with a cutoff of 420 eV (the middle of a smooth one), 3 × 3 k-points centred on Γ, Gaussian smearing of 0.15 eV extrapolated to zero, and a dipole correction. Spin is collinear, with a free moment. Each site and saddle is converged to 0.03 eV/Å on DFT's own forces, and each saddle's DFT curvature along its path is negative or nearly zero, unless a doubt says otherwise. Forces had an SCF tolerance of 1e-6 eV an atom, which is looser than the default. Each energy had the default, and the program's search for lower electronic states. In a magnetic slab that search keeps the order of the slab's moments.", "r²SCAN+rVV10": "Converged in the same way at its own lattice constant (-2.1%), with a cutoff of 510 eV. RPBE's points didn't give its barriers, so it had a search of its own, from those paths.", "search": "The learned potential PET-OMat-S v1.0.0, corrected to this case's 12 RPBE points, proposed the structures. From 6 unlike places it found 2 sites and traced 1 path between sites, and 4 exchanges with one surface atom, of which DFT followed the lowest if it came within about 0.6 eV of the hops. Every energy here is DFT's, but which sites a saddle joins, and the stability of each point in other directions, rest on that corrected potential. An exchange that DFT didn't follow can still end far below the adatom's lowest site.", "left_out": "The energies have no zero-point or thermal part, and no spin–orbit coupling. The cell is neutral, and the surface has no defects but those named."}, "known_errors": ["No measurement on a strained, capped, alloyed or partly covered metal was compared. Against 87 measured barriers on flat faces, mostly of metals, r²SCAN+rVV10's median error is 26% (0.08 eV), more often too high than too low, which misses our mark of 20%. Between cases that share an adatom or a substrate and differ by over 0.1 eV, it has the right order in 169 of 186 pairs, with a mean error of 47% of the mean difference. The measurements have errors too, and those of different laboratories sometimes differ severalfold. On the 67 that all three have, the median errors are 25% in r²SCAN+rVV10, 26% in PBEsol and 19% in RPBE.", "Against 26 measured adsorption energies of metal atoms, nearly all on metals, r²SCAN+rVV10's median error is 26% (0.53 eV; always guessing the measured median gives 15%), and it binds too strongly in 21. That misses our mark of 10%.", "A harder search from other starts, begun on another potential, was made for 24 random cases of this sort. It changed none of 31 barriers by over 0.03 eV, and 2 more had a value in only one of the searches. Rearranged structures are only met by chance, and it met one over 0.1 eV below the usual search's lowest in 1 of those cases. In one its lowest site was 1.6 eV (20%) higher.", "In 15 random cases on flat metals, two more layers with a finer k-mesh and more vacuum changed barriers by a mean of 0.01 eV (2% of their mean size) and at most 0.03 eV, and adsorption energies by a mean of 0.04 eV (1% or less of their mean size) and at most 0.14 eV. In 1 case the larger cell gave no barrier. In one more the two cells' lowest sites were unlike structures, 2.8 eV apart.", "In 11 random cases on flat metals, a wider cell changed barriers by a mean of 0.01 eV (3% of their mean size) and at most 0.07 eV, and adsorption energies by a mean of 0.04 eV (1% of their mean size) and at most 0.11 eV. In one more the two cells' lowest sites were unlike structures, 1.1 eV apart."], "meanings": "An adsorption energy is from the clean slab and the free atom, and is negative where the atom binds. A barrier for hopping is the highest saddle on the lowest route that was found from the adatom's lowest site to a copy of it, less that site's energy. A structure counts as rearranged, and not as a site, if an atom of the slab has left its place, or if the adatom lies over 2 Å below where it would touch the slab from above (by covalent radii).", "energies_eV": {"barrier for hopping, in the easiest direction": {"RPBE": 0.035, "r²SCAN+rVV10": 0.14}, "adsorption energy": {"RPBE": -3.026, "r²SCAN+rVV10": -3.841}}, "rates_per_second": {"about": "At 25, 100, 250 and 400 °C, for crossing one copy of that saddle from the site that its barrier counts from, by transition-state theory with no tunnelling or recrossing. Every method takes RPBE's prefactors, which treat the adatom alone, on a held slab, as a quantum harmonic oscillator. The prefactors haven't been checked against measurements, and an error of 0.1 eV in a barrier changes a rate 49-fold at 25 °C and 5.6-fold at 400 °C.", "hopping, in the easiest direction": {"prefactor": "2.0e12, 2.0e12, 2.0e12, 2.0e12 (from vibrations of 2.9, 3.0 and 7.7 THz at the site, and 4.4 and 7.8 THz across the saddle)", "RPBE": "5.1e11, 6.7e11, 9.1e11, 1.1e12", "r²SCAN+rVV10": "8.5e9, 2.5e10, 8.9e10, 1.8e11"}}, "routes_in_RPBE": {"barrier for hopping, in the easiest direction": "Routes of this height span the whole plane. On the corrected potential one of them has 2 moves, of 1.4 and 1.4 Å, and advances by (1.2, -2.1) Å."}, "sites_and_saddles_in_RPBE": {"lowest site": {"place": "an fcc hollow (above no atom of the second layer)", "nearest_neighbours_A": "2 Co at 2.42, 1 Co at 2.43", "height_over_the_clean_slab's_outermost_atom_A": 1.96, "most_displaced_atom_of_the_slab": "Co, by 0.03 Å", "adatom's_Bader_charge_e": 0.87, "adatom's_Hirshfeld_moment_muB_along_the_top_layer's": 0.04, "change_in_the_work_function_eV": -0.45, "atoms_around_the_adatom_A": "Al 0.00 0.00 0.00; Co 1.24 0.72 -1.95; Co 0.00 -1.44 -1.95; Co -1.25 0.72 -1.95; Co 2.43 -1.40 -1.94; Co 0.00 2.81 -1.94; Co -2.44 -1.40 -1.94"}, "saddle of the hop": {"energy_over_the_lowest_site_eV": 0.035, "place": "a bridge", "nearest_neighbours_A": "1 Co at 2.35, 1 Co at 2.36, 1 Co at 2.75", "height_over_the_clean_slab's_outermost_atom_A": 1.95, "most_displaced_atom_of_the_slab": "Co, by 0.07 Å", "adatom's_Bader_charge_e": 0.86, "adatom's_Hirshfeld_moment_muB_along_the_top_layer's": 0.01, "change_in_the_work_function_eV": -0.44, "adatom's_rough_share_of_the_motion_along_the_path": 0.99, "atoms_around_the_adatom_A": "Al 0.00 0.00 0.00; Co 0.73 -1.05 -1.98; Co -0.55 1.16 -1.98; Co -1.73 -0.99 -1.89; Co 1.89 1.10 -1.89; Co -0.52 -3.12 -1.94; Co -2.96 1.11 -1.94; Co 3.15 -1.00 -1.95; Co 0.70 3.23 -1.95; Co -0.52 -0.30 -3.95; Co 1.93 -3.12 -1.96; Co -1.74 3.23 -1.96"}, "other site 1": {"energy_over_the_lowest_site_eV": 0.018, "place": "an hcp hollow (above an atom of the second layer)", "nearest_neighbours_A": "3 Co at 2.42", "height_over_the_clean_slab's_outermost_atom_A": 1.94, "most_displaced_atom_of_the_slab": "Co, by 0.03 Å", "adatom's_Bader_charge_e": 0.87, "adatom's_Hirshfeld_moment_muB_along_the_top_layer's": -0.02, "change_in_the_work_function_eV": -0.44, "atoms_around_the_adatom_A": "Al 0.00 0.00 0.00; Co 0.00 1.44 -1.95; Co -1.25 -0.72 -1.95; Co 1.25 -0.72 -1.95; Co -2.43 1.40 -1.92; Co 2.43 1.40 -1.92; Co 0.00 -2.81 -1.92; Co 0.00 0.00 -3.94"}}, "in_the_other_searches": {"r²SCAN+rVV10": {"lowest site": {"place": "an fcc hollow (above no atom of the second layer)", "nearest_neighbours_A": "3 Co at 2.37", "size_of_the_adatom's_moment_muB": 0.25}, "saddle of the easiest hop": {"place": "an hcp hollow (above an atom of the second layer)", "nearest_neighbours_A": "3 Co at 2.38", "size_of_the_adatom's_moment_muB": 0.24}}}, "clean_surface": {"work_function_eV": {"RPBE": 4.9, "r²SCAN+rVV10": 5.22}, "top_layer's_d_band_centre_from_the_Fermi_level_eV": {"RPBE": {"Co": -1.43}}, "largest_Hirshfeld_moment_of_an_atom_muB": {"RPBE": 1.69, "r²SCAN+rVV10": 1.81}}, "free_atom": {"moment_muB": {"RPBE": 1.0, "r²SCAN+rVV10": 1.0}}, "run_times": ["r²SCAN+rVV10 relaxation of a bulk metal in the DFT code (2 atoms): 14 s on 8 vCPUs (AMD EPYC).", "r²SCAN+rVV10 relaxation of a clean slab (64 atoms): 282 s on 16 vCPUs (AMD EPYC).", "RPBE relaxation of a bulk metal in the DFT code (2 atoms): 13 s on 8 vCPUs (AMD EPYC).", "RPBE relaxation of a clean slab, 2 runs (64 atoms): 45 to 402 s each on 16 vCPUs (Intel Xeon, Intel Xeon 6975P-C).", "search for sites and paths on the learned potential PET-OMat-S v1.0.0 (65 atoms): 88 s on 8 vCPUs (Intel Xeon).", "RPBE single points that steer the search in the DFT code, 4 runs (65 atoms): 10 to 16 s each on one H100.", "search for sites and paths on the learned potential PET-OMat-S v1.0.0, corrected to the DFT points so far, 7 runs (65 atoms): 84 to 253 s each on 8 vCPUs (AMD EPYC, Intel Xeon).", "RPBE points that settle a minimum, and its search for lower states, in the DFT code, 2 runs (65 atoms): 30 to 33 s each on one H100.", "RPBE points that settle a saddle, and its search for lower states, in the DFT code (65 atoms): 30 s on one H100.", "RPBE single point of a clean slab, with the search for lower states, in the DFT code (64 atoms): 152 s on 16 vCPUs (AMD EPYC).", "RPBE states of a free atom in the DFT code (1 atoms): 41 s on 8 vCPUs (AMD EPYC).", "RPBE single points for the adatom's vibrations in the DFT code, 2 runs (65 atoms): 22 to 24 s each on one H100.", "r²SCAN+rVV10 single point of a clean slab, with the search for lower states, in the DFT code (64 atoms): 862 s on 16 vCPUs (Intel Xeon).", "r²SCAN+rVV10 states of a free atom in the DFT code (1 atoms): 249 s on 8 vCPUs (AMD EPYC).", "r²SCAN+rVV10 points that settle a minimum, and its search for lower states, in the DFT code, 2 runs (65 atoms): 37 to 43 s each on one H100.", "r²SCAN+rVV10 points that settle a saddle, and its search for lower states, in the DFT code (65 atoms): 54 s on one H100.", "r²SCAN+rVV10 single points that steer the search in the DFT code, 2 runs (65 atoms): 13 to 16 s each on one H100."]}